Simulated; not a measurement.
{"material": "CuPd(110) on Hf-ended SrHfO₃(101) (orthorhombic perovskite structure)", "family": "metal films on oxides and halides", "design": {"metal": "CuPd(110)", "substrate": "SrHfO3(101):Hf"}, "interface": "CuPd(110) on Hf-ended SrHfO₃(101) (orthorhombic perovskite structure)", "metal_structure": "caesium chloride", "model": "A clean film on a clean face, at 0 K. It is strained to a common cell with at least six of its atoms to a layer, and never to a smaller one or a multiple of that, even where the two lattices match, so it usually meets the face at many different sites. The work of adhesion is the work to part them, or twice the metal's surface energy if that is less. The contact angle follows from it by the Young–Dupré equation.", "method": "r²SCAN+rVV10 with PAW at 450 eV, in the DFT code. The learned potential PET-MAD searched for the face's reconstruction and the film's placing, and DFT relaxed the lowest that it found, with the ceramic's lower half held and the film's outer layers rigid. There is no dipole correction. Each material's crystal and surface energy, and an insulator's band edges, were calculated once beforehand, and aren't among this design's timed runs.", "check_against_measurements": {"summary": "The work of adhesion was compared with published wetting, mostly read at second hand (Harding 1970, Ogino 1973, Li 1992, Gladkikh 2015, and others). Nearly all is of liquid drops, whose works were divided by 0.78, the median ratio of the liquids' measured tensions to the calculated surface energies. On 46 pairs, changes were 0.73 J/m² off, against 0.84 for predicting none, but changes of substrate alone were no better than predicting none, and Fe, Co and Ni on silica came out about 1 J/m² too low. So the least change is supported only for a change of metal. A single contact angle, fitted to all pairs, does better, at 0.60. Pairs that reacted in the laboratory were left out, though some are allowed here, such as Ti on MgO. The angle was not scored, and the height and the barrier are unchecked. Three pairs that were found later, on Y₂O₃ and BaTiO₃, were missed by 0.4 to 0.6 J/m², and leave those figures nearly as they are. Only 16 of the listed crystals were compared, so the rest are unchecked, as are films of Sb, Bi and compounds.", "properties": {"work of adhesion": {"bar": "missed, with an error in a change of 0.73 J/m² where at most 0.45 was allowed, and 73% of signs right where 80% were needed", "least_change_taken_as_resolved": "0.8 J/m²"}}, "failed": {"a work of adhesion's change between two substrates": "an error in a change of 0.68 J/m², against a bar of 0.45 and 0.60 for predicting no change"}}, "known_limit": "The work to part is the strained film's, while the metal's surface energy is the unstrained one. The contact angle, the cap on the work of adhesion and any interface energy therefore mix the two, and may be biased where the strain changes the film's area by over 5%, as it does in this cell. The size of that bias wasn't calculated.", "warnings": ["This face's ending names its highest atoms, or an ionic crystal's highest cation, which needn't make up its whole outer plane.", "The film is perfectly ordered, and none of its elements is let gather at a face. Its contact angle is only formal.", "To fit the cell, the film is strained by over 7% in one direction, far more than a thick film would hold. The work to part is that strained film's, while the metal's surface energy, which sets the contact angle and caps the work of adhesion, is the unstrained one."], "work_of_adhesion_J_per_m2": 1.49, "work_to_part_J_per_m2": 1.49, "work_to_part_before_sides_relax_J_per_m2": 1.83, "work_to_part_by_PET_MAD_J_per_m2": 0.95, "contact_angle_degrees": 104, "metal_surface_energy_J_per_m2": 1.95, "ceramic_surface_energy_mean_of_both_faces_J_per_m2": 1.5, "first_layer_above_highest_ceramic_atom_angstrom": 2.07, "first_layer_to_nearest_ceramic_atom": {"Cu–O": {"least_angstrom": 1.97, "mean_angstrom": 2.61}, "Cu–Hf": {"least_angstrom": 3.05, "mean_angstrom": 3.3}, "Cu–Sr": {"least_angstrom": 4.11, "mean_angstrom": 4.49}, "Pd–O": {"least_angstrom": 2.19, "mean_angstrom": 2.73}, "Pd–Hf": {"least_angstrom": 2.67, "mean_angstrom": 2.79}, "Pd–Sr": {"least_angstrom": 4.64, "mean_angstrom": 4.94}}, "in_the_top_angstrom_of_a_cell_of_the_bare_face": "8 O and 4 Hf", "area_angstrom2": 132.8, "film_principal_strains": [0.0977, -0.0277], "angle_as_laid_between_film_shortest_in_plane_bond_and_face_shortest_repeat_degrees": 38.6, "k_mesh": [3, 2, 1], "electron_barrier_with_HSE06_edges_eV": 3.12, "ceramic_HSE06_gap_on_its_mesh_eV": 5.88, "barrier_range_over_the_middle_atoms_eV": 0.14, "barrier_definition": "The bulk's HSE06 conduction edge, lined up on the electrostatic potential at the slab's middle atoms, less the slab's r²SCAN+rVV10 Fermi level. The range is the span of those atoms' line-ups. That span is between single sites of a thin, relaxed slab, and isn't the mean's error. In 173 test designs the innermost atoms alone moved the mean by at most about 0.25 eV.", "bulk_HSE06_and_r2SCAN_edges_seconds_on_16_CPUs": 79, "crystals": ["SrHfO₃ is indexed in Pnma, with a = 5.781 Å, b = 8.139 Å, c = 5.754 Å, as DFT relaxed it. It started from the Materials Project's entry mp-3378, which PET-MAD relaxed first.", "CuPd is indexed in Pm-3m, with a = 2.966 Å, as DFT relaxed it. It started from the Crystallography Open Database's entry 9008813, which PET-MAD relaxed first."], "structure_relaxed_by_PET_MAD": {"cell_angstrom": [[8.156, 0.0, 0.0], [0.0, 16.279, 0.0], [0.0, 0.0, 29.773]], "elements": ["O", "O", "O", "O", "O", "O", "O", "O", "Hf", "Hf", "Hf", "Hf", "Hf", "Hf", "Hf", "Hf", "O", "O", "O", "O", "O", "O", "O", "O", "Sr", "Sr", "Sr", "Sr", "O", "O", "O", "O", "O", "O", "O", "O", "Sr", "Sr", "Sr", "Sr", "O", "O", "O", "O", "O", "O", "O", "O", "Hf", "Hf", "Hf", "Hf", "Hf", "Hf", "Hf", "Hf", "O", "O", "O", "O", "O", "O", "O", "O", "Sr", "Sr", "Sr", "Sr", "O", "O", "O", "O", "O", "O", "O", "O", "Sr", "Sr", "Sr", "Sr", "O", "O", "O", "O", "O", "O", "O", "O", "Hf", "Hf", "Hf", "Hf", "Hf", "Hf", "Hf", "Hf", "O", "O", "O", "O", "O", "O", "O", "O", "Sr", "Sr", "Sr", "Sr", "O", "O", "O", "O", "O", "O", "O", "O", "Sr", "Sr", "Sr", "Sr", "Pd", "Pd", "Pd", "Pd", "Pd", "Pd", "Pd", "Pd", "Pd", "Pd", "Cu", "Cu", "Cu", "Cu", "Cu", "Cu", "Cu", "Cu", "Cu", "Cu", "Pd", "Pd", "Pd", "Pd", "Pd", "Pd", "Pd", "Pd", "Pd", "Pd", "Cu", "Cu", "Cu", "Cu", "Cu", "Cu", "Cu", "Cu", "Cu", "Cu", "Pd", "Pd", "Pd", "Pd", "Pd", "Pd", "Pd", "Pd", "Pd", "Pd", "Cu", "Cu", "Cu", "Cu", "Cu", "Cu", "Cu", "Cu", "Cu", "Cu", "Pd", "Pd", "Pd", "Pd", "Pd", "Pd", "Pd", "Pd", "Pd", "Pd", "Cu", "Cu", "Cu", "Cu", "Cu", "Cu", "Cu", "Cu", "Cu", "Cu"], "positions_angstrom": [[2.095, 6.107, 15.869], [2.238, 14.244, 15.67], [4.118, 4.02, 15.98], [4.113, 11.877, 15.996], [4.113, 0.334, 15.995], [4.118, 8.198, 15.977], [6.387, 2.049, 15.879], [6.387, 10.162, 15.88], [2.039, 8.14, 15.689], [2.05, 16.273, 15.66], [6.188, 8.126, 15.681], [6.166, -0.021, 15.663], [6.187, 4.085, 15.68], [6.166, 12.232, 15.665], [2.041, 4.074, 15.688], [2.051, 12.215, 15.66], [6.098, 6.106, 15.448], [5.984, 14.245, 15.322], [0.039, 8.034, 15.289], [0.032, 16.174, 15.281], [0.04, 4.179, 15.292], [0.032, 12.316, 15.279], [1.953, 2.051, 15.353], [1.95, 10.162, 15.352], [4.03, 2.041, 13.843], [4.03, 10.169, 13.846], [-0.045, 2.038, 13.788], [-0.048, 10.174, 13.787], [2.379, 4.33, 13.695], [2.408, 12.394, 13.67], [2.378, 7.882, 13.695], [2.406, 16.096, 13.67], [5.841, 0.288, 13.689], [5.845, 8.398, 13.699], [5.845, 3.812, 13.699], [5.84, 11.923, 13.69], [0.15, 6.106, 13.664], [0.136, 14.245, 13.654], [4.21, 6.107, 13.69], [4.16, 14.245, 13.595], [6.384, 6.105, 12.012], [6.376, 14.245, 11.995], [0.046, 3.781, 11.897], [0.045, 11.919, 11.891], [0.046, 0.291, 11.892], [0.047, 8.43, 11.896], [2.433, 2.045, 11.842], [2.435, 10.166, 11.841], [6.163, 8.126, 11.631], [6.16, 16.271, 11.627], [2.09, 8.136, 11.633], [2.087, 16.291, 11.626], [2.09, 4.074, 11.632], [2.087, 12.197, 11.626], [6.163, 4.083, 11.632], [6.161, 12.216, 11.628], [1.744, 6.106, 11.421], [1.759, 14.245, 11.453], [4.126, 7.845, 11.366], [4.125, 15.989, 11.355], [4.126, 4.364, 11.365], [4.126, 12.5, 11.352], [5.956, 2.038, 11.3], [5.955, 10.172, 11.3], [8.139, 2.034, 9.743], [8.139, 10.174, 9.743], [4.013, 2.034, 9.701], [4.013, 10.174, 9.701], [6.409, 4.384, 9.592], [6.409, 12.524, 9.592], [6.409, 7.823, 9.592], [6.409, 15.962, 9.592], [1.866, 0.301, 9.585], [1.866, 8.44, 9.585], [1.866, 3.768, 9.586], [1.866, 11.907, 9.586], [4.247, 6.104, 9.549], [4.247, 14.244, 9.549], [0.141, 6.104, 9.475], [0.141, 14.243, 9.475], [2.399, 6.104, 7.832], [2.399, 14.243, 7.832], [4.136, 3.692, 7.738], [4.136, 11.832, 7.738], [4.136, 0.376, 7.739], [4.136, 8.515, 7.739], [6.572, 2.034, 7.79], [6.572, 10.174, 7.79], [2.1, 8.16, 7.498], [2.1, 0.021, 7.498], [2.1, 4.048, 7.498], [2.1, 12.187, 7.498], [6.171, 8.126, 7.513], [6.171, 16.265, 7.513], [6.171, 4.082, 7.513], [6.171, 12.221, 7.513], [5.749, 6.104, 7.35], [5.749, 14.243, 7.35], [0.062, 7.766, 7.348], [0.062, 15.906, 7.348], [0.062, 4.441, 7.348], [0.062, 12.58, 7.348], [1.788, 2.034, 7.154], [1.788, 10.174, 7.154], [4.154, 2.034, 5.717], [4.154, 10.173, 5.717], [7.92, 2.034, 5.688], [7.92, 10.174, 5.688], [2.281, 4.416, 5.5], [2.281, 12.555, 5.5], [2.281, 7.792, 5.5], [2.281, 15.931, 5.5], [6.045, 0.331, 5.519], [6.045, 8.47, 5.519], [6.045, 3.737, 5.519], [6.045, 11.876, 5.519], [0.37, 6.104, 5.574], [0.37, 14.243, 5.574], [4.061, 6.103, 5.59], [4.061, 14.243, 5.59], [10.264, 15.766, 18.33], [14.397, 15.865, 18.34], [10.257, 19.079, 18.196], [14.407, 18.874, 18.072], [10.219, 22.391, 18.056], [14.379, 22.392, 18.017], [10.254, 25.703, 18.194], [14.412, 25.909, 18.07], [10.265, 29.019, 18.328], [14.396, 28.917, 18.34], [12.261, 17.329, 17.869], [8.316, 17.404, 18.225], [12.347, 20.657, 17.956], [8.196, 20.701, 18.108], [12.347, 24.127, 17.955], [8.196, 24.078, 18.114], [12.261, 27.452, 17.876], [8.317, 27.384, 18.219], [12.382, 30.531, 18.286], [8.202, 30.53, 18.111], [12.344, 16.001, 20.171], [8.26, 15.803, 20.212], [12.34, 19.058, 20.052], [8.268, 19.18, 20.161], [12.368, 22.396, 20.018], [8.214, 22.389, 20.112], [12.34, 25.721, 20.051], [8.268, 25.611, 20.161], [12.345, 28.785, 20.172], [8.26, 28.98, 20.212], [10.243, 17.503, 20.206], [14.443, 17.543, 20.247], [10.334, 20.8, 20.122], [14.336, 20.708, 20.036], [10.328, 23.985, 20.122], [14.342, 24.078, 20.035], [10.248, 27.283, 20.204], [14.438, 27.24, 20.246], [10.411, 30.532, 20.314], [14.283, 30.532, 20.267], [10.306, 15.882, 22.175], [14.384, 15.882, 22.175], [10.306, 19.137, 22.175], [14.384, 19.137, 22.175], [10.306, 22.393, 22.175], [14.384, 22.393, 22.175], [10.306, 25.649, 22.175], [14.384, 25.649, 22.175], [10.306, 28.904, 22.175], [14.384, 28.904, 22.175], [12.345, 17.509, 22.175], [8.267, 17.509, 22.175], [12.345, 20.765, 22.175], [8.267, 20.765, 22.175], [12.345, 24.021, 22.175], [8.267, 24.021, 22.175], [12.345, 27.276, 22.175], [8.267, 27.276, 22.175], [12.345, 30.532, 22.175], [8.267, 30.532, 22.175], [12.345, 15.882, 24.272], [8.267, 15.882, 24.272], [12.345, 19.137, 24.272], [8.267, 19.137, 24.272], [12.345, 22.393, 24.272], [8.267, 22.393, 24.272], [12.345, 25.649, 24.272], [8.267, 25.649, 24.272], [12.345, 28.904, 24.272], [8.267, 28.904, 24.272], [10.306, 17.509, 24.273], [14.384, 17.509, 24.273], [10.306, 20.765, 24.273], [14.384, 20.765, 24.273], [10.306, 24.021, 24.273], [14.384, 24.021, 24.273], [10.306, 27.276, 24.273], [14.384, 27.276, 24.273], [10.306, 30.532, 24.273], [14.384, 30.532, 24.273]]}, "structure_relaxed_by_DFT": {"cell_angstrom": [[8.156, 0.0, 0.0], [0.0, 16.279, 0.0], [0.0, 0.0, 29.773]], "elements": ["O", "O", "O", "O", "O", "O", "O", "O", "Hf", "Hf", "Hf", "Hf", "Hf", "Hf", "Hf", "Hf", "O", "O", "O", "O", "O", "O", "O", "O", "Sr", "Sr", "Sr", "Sr", "O", "O", "O", "O", "O", "O", "O", "O", "Sr", "Sr", "Sr", "Sr", "O", "O", "O", "O", "O", "O", "O", "O", "Hf", "Hf", "Hf", "Hf", "Hf", "Hf", "Hf", "Hf", "O", "O", "O", "O", "O", "O", "O", "O", "Sr", "Sr", "Sr", "Sr", "O", "O", "O", "O", "O", "O", "O", "O", "Sr", "Sr", "Sr", "Sr", "O", "O", "O", "O", "O", "O", "O", "O", "Hf", "Hf", "Hf", "Hf", "Hf", "Hf", "Hf", "Hf", "O", "O", "O", "O", "O", "O", "O", "O", "Sr", "Sr", "Sr", "Sr", "O", "O", "O", "O", "O", "O", "O", "O", "Sr", "Sr", "Sr", "Sr", "Pd", "Pd", "Pd", "Pd", "Pd", "Pd", "Pd", "Pd", "Pd", "Pd", "Cu", "Cu", "Cu", "Cu", "Cu", "Cu", "Cu", "Cu", "Cu", "Cu", "Pd", "Pd", "Pd", "Pd", "Pd", "Pd", "Pd", "Pd", "Pd", "Pd", "Cu", "Cu", "Cu", "Cu", "Cu", "Cu", "Cu", "Cu", "Cu", "Cu", "Pd", "Pd", "Pd", "Pd", "Pd", "Pd", "Pd", "Pd", "Pd", "Pd", "Cu", "Cu", "Cu", "Cu", "Cu", "Cu", "Cu", "Cu", "Cu", "Cu", "Pd", "Pd", "Pd", "Pd", "Pd", "Pd", "Pd", "Pd", "Pd", "Pd", "Cu", "Cu", "Cu", "Cu", "Cu", "Cu", "Cu", "Cu", "Cu", "Cu"], "positions_angstrom": [[2.149, 6.104, 15.798], [2.261, 14.244, 15.698], [4.121, 3.981, 15.999], [4.117, 11.864, 15.97], [4.117, 0.348, 15.971], [4.121, 8.23, 15.998], [6.392, 2.045, 15.822], [6.391, 10.166, 15.819], [2.05, 8.137, 15.661], [2.053, 16.275, 15.621], [6.182, 8.132, 15.65], [6.173, -0.025, 15.63], [6.182, 4.078, 15.65], [6.173, 12.235, 15.63], [2.05, 4.071, 15.66], [2.053, 12.213, 15.622], [6.062, 6.105, 15.463], [5.987, 14.244, 15.275], [0.042, 8.01, 15.314], [0.038, 16.174, 15.252], [0.042, 4.2, 15.315], [0.038, 12.314, 15.252], [1.952, 2.048, 15.314], [1.953, 10.161, 15.319], [4.036, 2.042, 13.82], [4.036, 10.167, 13.822], [-0.06, 2.041, 13.779], [-0.059, 10.168, 13.78], [2.392, 4.324, 13.68], [2.423, 12.415, 13.656], [2.392, 7.885, 13.681], [2.424, 16.072, 13.656], [5.832, 0.295, 13.67], [5.836, 8.383, 13.689], [5.837, 3.825, 13.689], [5.832, 11.915, 13.67], [0.172, 6.105, 13.652], [0.143, 14.244, 13.626], [4.211, 6.104, 13.646], [4.175, 14.243, 13.553], [6.399, 6.104, 12.001], [6.385, 14.243, 11.985], [0.05, 3.784, 11.898], [0.05, 11.922, 11.892], [0.05, 0.286, 11.892], [0.05, 8.424, 11.898], [2.43, 2.041, 11.838], [2.43, 10.167, 11.838], [6.169, 8.122, 11.614], [6.166, 16.271, 11.612], [2.092, 8.139, 11.616], [2.09, 16.29, 11.609], [2.092, 4.069, 11.616], [2.09, 12.196, 11.609], [6.169, 4.086, 11.614], [6.166, 12.216, 11.612], [1.754, 6.104, 11.426], [1.767, 14.243, 11.444], [4.131, 7.841, 11.372], [4.13, 15.99, 11.352], [4.131, 4.367, 11.372], [4.13, 12.498, 11.352], [5.956, 2.04, 11.311], [5.956, 10.168, 11.312], [8.139, 2.034, 9.743], [8.139, 10.174, 9.743], [4.013, 2.034, 9.701], [4.013, 10.174, 9.701], [6.409, 4.384, 9.592], [6.409, 12.524, 9.592], [6.409, 7.823, 9.592], [6.409, 15.962, 9.592], [1.866, 0.301, 9.585], [1.866, 8.44, 9.585], [1.866, 3.768, 9.586], [1.866, 11.907, 9.586], [4.247, 6.104, 9.549], [4.247, 14.244, 9.549], [0.141, 6.104, 9.475], [0.141, 14.243, 9.475], [2.399, 6.104, 7.832], [2.399, 14.243, 7.832], [4.136, 3.692, 7.738], [4.136, 11.832, 7.738], [4.136, 0.376, 7.739], [4.136, 8.515, 7.739], [6.572, 2.034, 7.79], [6.572, 10.174, 7.79], [2.1, 8.16, 7.498], [2.1, 0.021, 7.498], [2.1, 4.048, 7.498], [2.1, 12.187, 7.498], [6.171, 8.126, 7.513], [6.171, 16.265, 7.513], [6.171, 4.082, 7.513], [6.171, 12.221, 7.513], [5.749, 6.104, 7.35], [5.749, 14.243, 7.35], [0.062, 7.766, 7.348], [0.062, 15.906, 7.348], [0.062, 4.441, 7.348], [0.062, 12.58, 7.348], [1.788, 2.034, 7.154], [1.788, 10.174, 7.154], [4.154, 2.034, 5.717], [4.154, 10.173, 5.717], [7.92, 2.034, 5.688], [7.92, 10.174, 5.688], [2.281, 4.416, 5.5], [2.281, 12.555, 5.5], [2.281, 7.792, 5.5], [2.281, 15.931, 5.5], [6.045, 0.331, 5.519], [6.045, 8.47, 5.519], [6.045, 3.737, 5.519], [6.045, 11.876, 5.519], [0.37, 6.104, 5.574], [0.37, 14.243, 5.574], [4.061, 6.103, 5.59], [4.061, 14.243, 5.59], [10.272, 15.745, 18.239], [14.399, 15.861, 18.267], [10.258, 19.053, 18.108], [14.423, 18.877, 18.013], [10.221, 22.387, 17.985], [14.387, 22.388, 17.926], [10.256, 25.727, 18.104], [14.424, 25.9, 18.012], [10.272, 29.037, 18.237], [14.399, 28.92, 18.266], [12.27, 17.332, 17.813], [8.318, 17.387, 18.144], [12.337, 20.67, 17.936], [8.211, 20.699, 18.057], [12.336, 24.108, 17.936], [8.212, 24.078, 18.058], [12.271, 27.447, 17.815], [8.317, 27.395, 18.144], [12.385, 30.53, 18.205], [8.202, 30.53, 18.049], [12.342, 16.001, 20.078], [8.269, 15.8, 20.116], [12.356, 19.058, 19.982], [8.261, 19.172, 20.071], [12.354, 22.39, 19.957], [8.238, 22.389, 20.03], [12.355, 25.722, 19.981], [8.261, 25.609, 20.071], [12.342, 28.78, 20.078], [8.269, 28.98, 20.116], [10.242, 17.502, 20.112], [14.452, 17.535, 20.163], [10.328, 20.778, 20.031], [14.35, 20.725, 19.953], [10.328, 24.002, 20.029], [14.351, 24.054, 19.952], [10.243, 27.279, 20.11], [14.451, 27.245, 20.161], [10.412, 30.529, 20.226], [14.29, 30.529, 20.18], [10.305, 15.879, 22.069], [14.384, 15.879, 22.069], [10.305, 19.135, 22.069], [14.384, 19.135, 22.069], [10.305, 22.39, 22.069], [14.384, 22.39, 22.069], [10.305, 25.646, 22.069], [14.384, 25.646, 22.069], [10.305, 28.902, 22.069], [14.384, 28.902, 22.069], [12.344, 17.507, 22.069], [8.266, 17.507, 22.069], [12.344, 20.762, 22.069], [8.266, 20.762, 22.069], [12.344, 24.018, 22.069], [8.266, 24.018, 22.069], [12.344, 27.274, 22.069], [8.266, 27.274, 22.069], [12.344, 30.53, 22.069], [8.266, 30.53, 22.069], [12.344, 15.879, 24.166], [8.266, 15.879, 24.166], [12.344, 19.135, 24.166], [8.266, 19.135, 24.166], [12.344, 22.39, 24.166], [8.266, 22.39, 24.166], [12.344, 25.646, 24.166], [8.266, 25.646, 24.166], [12.344, 28.902, 24.166], [8.266, 28.902, 24.166], [10.305, 17.507, 24.166], [14.384, 17.507, 24.166], [10.305, 20.762, 24.166], [14.384, 20.762, 24.166], [10.305, 24.018, 24.166], [14.384, 24.018, 24.166], [10.305, 27.274, 24.166], [14.384, 27.274, 24.166], [10.305, 30.53, 24.166], [14.384, 30.53, 24.166]]}, "run_times": ["search of a film's placings with PET-MAD (200 atoms): 296 s on 16 vCPUs (AMD EPYC).", "r²SCAN+rVV10 relaxation of a slab, 5 runs (80 to 200 atoms): 95 to 871 s each on 16 vCPUs (AMD EPYC, Intel Xeon).", "r²SCAN+rVV10 levels of a slab (200 atoms): 288 s on 16 vCPUs (AMD EPYC)."]}